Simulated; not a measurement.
{"step": "RhCp(CO)2* → Rh(cyclo[CCHCHCHCH])(CO)2* + H*", "abbreviations": {"Cp": "cyclopentadienyl, C5H5"}, "face": "Rh(111)", "about": "Part of a network of reactions for the thermal atomic layer deposition of Rh on itself. The slab was cut from the crystal at rev-vdW-DF2's lattice (a = 3.811 Å), and is 6.6 Å thick, with its lowest 50% of atoms held. In rev-vdW-DF2's tests of this slab with Cl, CO and an adatom, a finer k-mesh than the energies' moved an energy of adsorption by up to 0.01 eV (0.6%), a wider cell (where the site was the same) by 0.04 eV (2.1%), and more held layers by 0.06 eV (3.0%), where the percentages are of those energies' mean size. The clean slab has no moment in rev-vdW-DF2, but r²SCAN+rVV10 has a magnetic state that is 3 meV an atom lower, which isn't used.", "method": "Plane-wave PAW DFT in our DFT code. rev-vdW-DF2 made the structures and vibrations, from starts that learned potentials proposed, and r²SCAN+rVV10, optB88-vdW and RPBE are single points on those structures. optB88-vdW is close kin to rev-vdW-DF2, so their agreement shows little, and RPBE has no dispersion, so it binds large fragments too weakly. A star marks what is adsorbed. Each fragment is alone in its cell on a clean face, where a film that grows is crowded and rough. Energies are electronic, with no zero-point energy unless they say so. The slab is Rh100, with its lowest 50 atoms held, in a cell of 1.57 nm² by 25 Å, with a dipole correction. Its k-mesh is 2×2 shifted for structures and 3×3 for energies, which are extrapolated from a Gaussian smearing of 0.2 eV. Each energy had a search for lower electronic states. rev-vdW-DF2's also tested for a magnet, and the other methods have spin only where it found one. Wavenumbers are with the slab held still, so by the reduced mass the stretch of a bond to one of its atoms is too low, by up to about half where that atom is much the lighter. Reactants and products are each at their lowest found, and apart, from runs that aren't among those timed here. For a metal complex that any cycle doses, a whole silane, H2, O2, O3 and N2O, that is only among the forms in which it lands from the gas. Free molecules and solids were relaxed in rev-vdW-DF2 too, in cells and meshes of their own, and each method has one cutoff for them and the slab. Atoms count as bonded within 1.22 times the sum of their covalent radii plus 0.1 Å, and hollows of different stacking aren't told apart.", "search": "The learned potential PET-MAD began 18 scans and 40 guesses with the bonds half made, and refined the lowest, which it also tried at 24 other places. Another learned potential climbed from 32 copies of the lowest tops. DFT tried 3 of the lowest paths, and a lower one may exist. Moves between sites and conformers are taken to be faster than the step. One calculator jumped between all these structures, which is the likely cause of any warning on its trajectory's energy.", "known_errors": ["Against 15 barriers of small molecules on Ru, Rh, Ir and NiAl, derived from measurements (three are those of functionals that match molecular beams, one of them RPBE), the mean absolute error was 0.41 eV (46% of the mean size) in rev-vdW-DF2, 0.50 (55%) in r²SCAN+rVV10, 0.35 (39%) in optB88-vdW and 0.16 (18%) in RPBE. On average rev-vdW-DF2 put the 7 from the gas 0.56 eV (77%) too low, the 5 splittings on the surface 0.29 eV (31%) too low and the 3 recombinations 0.28 eV (22%) too high. In rev-vdW-DF2, 29 differences between them of over 0.2 eV (0.87 on average) were 58% off, and 86% had the right sign. So rev-vdW-DF2 missed our pass mark (0.2 eV and 25%, with differences under 50% off and 85% right in sign). RPBE met it. Trends between faces are barely tested. No measured case had a halogen, a precursor or a large ligand, or was on Mo or a silicide.", "In all 26 whole reactions that were checked against tabulated enthalpies (of metal halides, carbonyls and RuO₄), all four methods put the way from the gaseous precursor to the film too far uphill, by a mean 1.6 to 1.9 eV a molecule (47% to 57% of the mean size). Their spread doesn't show this error, and how it's shared among the steps is unknown.", "A random 162 steps were searched again on PET-MAD alone, about three times as hard and from another seed. In rev-vdW-DF2 its top was over 0.1 eV lower (about 14% of a typical barrier) in 24, and that much higher in 11. Only 10 of the lower ones were converged saddles that lead to the products, and those were at most 0.5 eV lower.", "As a test of the program alone, VASP made r²SCAN+rVV10 single points on the same structures for 1099 steps of smaller fragments without spin. Its barriers differed from our DFT code's by a mean 0.004 eV (0.6% of their mean size), and by at most 0.03."], "outcome": "The top is a saddle that was converged on DFT's forces, with a negative curvature along its mode. DFT relaxations from its two sides gave the structures before and after it. Those could stop at 0.05 eV/Å, so either may be a shelf and no true minimum.", "top_above_the_reactants_eV": {"rev-vdW-DF2": 0.53, "r²SCAN+rVV10": 0.44, "optB88-vdW": 0.75, "RPBE": 1.17, "range": "0.73 eV, 101% of their mean size (0.31 eV without RPBE)"}, "top_above_the_free_molecule_eV": {"rev-vdW-DF2": -2.64, "r²SCAN+rVV10": -3.2, "optB88-vdW": -2.43, "RPBE": -0.25, "range": "2.95 eV, 138% of their mean size (0.77 eV without RPBE)", "signs": "agree"}, "reaction_energy_eV": {"rev-vdW-DF2": -0.88, "r²SCAN+rVV10": -1.12, "optB88-vdW": -0.66, "RPBE": -0.12, "range": "1.00 eV, 144% of their mean size (0.46 eV without RPBE)", "signs": "agree"}, "rates": {"about": "By transition-state theory, at kT/h over the highest in free energy of the top and the two sides, with no tunnelling, diffusion or count of equivalent paths. Where two fragments meet, a constant is per site, and is to be multiplied by both coverages. The adsorbate's atoms vibrate harmonically on a rigid slab, with imaginary modes and those under 50 cm⁻¹ raised to that, which understates the entropy of what is loosely bound.", "°C": [200, 300, 400], "forward": {"rev-vdW-DF2_zero_point_change_to_the_top_eV": -0.24, "rev-vdW-DF2_prefactor_over_the_top_at_300_°C_per_s": "7.8e+11", "log10_rate_constant_per_s": {"rev-vdW-DF2": [8.7, 9.4, 9.8], "r²SCAN+rVV10": [9.7, 10.2, 10.5], "optB88-vdW": [6.4, 7.4, 8.2], "RPBE": [2.0, 3.8, 5.1], "range": [7.7, 6.4, 5.4], "range_without_RPBE": [3.3, 2.8, 2.3]}}, "backward": {"rev-vdW-DF2_zero_point_change_to_the_top_eV": -0.05, "rev-vdW-DF2_prefactor_over_the_top_at_300_°C_per_s": "3.6e+13", "log10_rate_constant_per_s": {"rev-vdW-DF2": [-1.0, 1.6, 3.5], "r²SCAN+rVV10": [-2.6, 0.3, 2.3], "optB88-vdW": [-1.0, 1.6, 3.5], "RPBE": [0.3, 2.7, 4.4], "range": [2.9, 2.4, 2.1], "range_without_RPBE": [1.6, 1.3, 1.2]}}, "from_the_gas": {"about": "Of an ideal gas that is trapped at every collision, and then either leaves or takes this step, on 15 sites a nm².", "collisions_per_site_and_s_at_10_Pa": [5400.0, 4900.0, 4500.0], "log10_chance_per_collision": {"rev-vdW-DF2": [0.0, 0.0, 0.0], "r²SCAN+rVV10": [0.0, 0.0, 0.0], "optB88-vdW": [0.0, 0.0, 0.0], "RPBE": [-1.6, -2.3, -2.7], "range": [1.6, 2.3, 2.7], "range_without_RPBE": [0.0, 0.0, 0.0]}}}, "in_rev-vdW-DF2": {"apart": {"RhCp(CO)2*": "Rh to 3 Rh; C to 1 Rh (×2)", "Rh(cyclo[CCHCHCHCH])(CO)2*": "Rh to 3 Rh; C to 1 Rh (×6); C to 3 Rh", "H*": "H to 3 Rh"}, "along_the_path": {"before": {"eV_against_the_top_on_the_structures_mesh": -0.35, "parting_C2–H3_Å": 1.12, "bonded": "Rh to 3 Rh; C to 1 Rh (×3); C to 3 Rh"}, "top": {"eV_against_the_top_on_the_structures_mesh": 0.0, "parting_C2–H3_Å": 1.58, "bonded": "Rh to 3 Rh; C to 2 Rh; H to 1 Rh; C to 1 Rh (×2); C to 3 Rh"}, "after": {"eV_against_the_top_on_the_structures_mesh": -0.54, "parting_C2–H3_Å": 2.97, "bonded": "Rh to 3 Rh; C to 2 Rh; H to 3 Rh; C to 1 Rh (×2); C to 3 Rh"}}, "at_the_top": {"bonds_to_the_slab_Å": {"Rh1–Rh(s)": [2.61, 2.66, 2.7], "C2–Rh(s)": [2.06, 2.22], "H3–Rh(s)": [1.63], "C10–Rh(s)": [2.16], "C12–Rh(s)": [2.02, 2.06, 2.06], "C14–Rh(s)": [1.98]}, "own_bonds_Å": {"Rh1–C4": 2.25, "C2–C4": 1.49, "Rh1–C6": 2.15, "C4–C6": 1.44, "Rh1–C8": 2.25, "C6–C8": 1.43, "C2–C10": 1.48, "C8–C10": 1.47, "Rh1–O13": 2.31, "C12–O13": 1.23, "Rh1–C14": 2.02, "C14–O15": 1.18}, "bader_charge_e": -0.49, "bader_charges_e": {"Rh1": 0.44, "C2": -0.18, "C4": -0.08, "C6": -0.08, "C8": -0.09, "C10": -0.11, "C12": 0.58, "O13": -1.06, "C14": 0.84, "O15": -1.09}, "work_function_eV": {"clean": 5.42, "with_it": 4.97}, "d_band_centre_of_the_bonded_atoms_when_clean_eV": -1.77, "largest_move_of_a_slab_atom_Å": 0.21, "wavenumbers_cm-1": "774i 50 79 103 123 146 165 186 208 208 215 251 304 344 354 359 373 397 408 428 435 505 553 709 763 769 791 854 883 941 974 1027 1048 1073 1195 1250 1330 1355 1479 1817 1844 2914 3102 3110 3128", "structure_Å": "Rh1 0.00 0.00 2.20; C2 0.77 2.62 1.74; H3 0.92 4.19 1.78; C4 -0.26 2.18 2.72; H5 -1.27 2.60 2.77; C6 0.36 1.42 3.77; H7 -0.08 1.15 4.73; C8 1.66 1.06 3.29; H9 2.38 0.46 3.84; C10 2.02 1.93 2.15; H11 2.95 2.51 2.28; C12 1.07 -2.34 1.35; O13 0.90 -2.09 2.55; C14 -1.90 -0.69 2.16; O15 -2.67 -0.90 3.03; Rh(s) 1.11 -0.81 -0.02; Rh(s) -0.28 1.59 0.08; Rh(s) -1.66 -0.76 0.21; Rh(s) 1.05 3.93 0.18; Rh(s) 2.46 1.51 0.09; Rh(s) 2.44 -3.16 0.11; Rh(s) -0.31 -3.17 0.06"}}, "notes": ["Whatever has over nine atoms other than H is in a wider cell than the rest. Each energy is taken against its own cell's clean slab."], "doubts": ["Some of these results are doubtful; see the notes after them."], "notes_on_the_results": {"doubts": ["Rh(cyclo[CCHCHCHCH])(CO)2* has a ligand that touches its Rh only by another atom than the usual C, which is 2.71 Å away.", "Rh(cyclo[CCHCHCHCH])(CO)2* has a ring that lies on the slab, and holds its Rh by only one carbon, so it's well on the way to splitting.", "On PET-MAD the molecule broke as it landed in 7 of 64 tries, so it probably also has a faster way to split than this one."]}, "run_times": ["a search for a fragment's poses with the learned potential PET-MAD (115 atoms): 945 s on 16 vCPUs (AMD EPYC).", "a search for a step's saddles with the learned potential PET-MAD (115 atoms): 1,608 s on 16 vCPUs (AMD EPYC).", "rev-vdW-DF2 search for a saddle and its ends in our DFT code, with the learned potential PET-MAD choosing the steps, 2 runs (115 atoms): 1,062 to 1,692 s each on 16 vCPUs (AMD EPYC).", "rev-vdW-DF2 relaxation of a slab in our DFT code (100 atoms): 59 s on 16 vCPUs (AMD EPYC).", "rev-vdW-DF2 single point on a slab in our DFT code, with a search for lower electronic states, 3 runs (100 to 115 atoms): 37 to 820 s each on 16 vCPUs (AMD EPYC).", "r²SCAN+rVV10 single point on a slab in our DFT code, with a search for lower electronic states, 2 runs (100 to 115 atoms): 326 to 352 s each on 16 vCPUs (AMD EPYC).", "optB88-vdW single point on a slab in our DFT code, with a search for lower electronic states, 2 runs (100 to 115 atoms): 75 to 194 s each on 16 vCPUs (AMD EPYC).", "RPBE single point on a slab in our DFT code, with a search for lower electronic states, 2 runs (100 to 115 atoms): 57 to 82 s each on 16 vCPUs (AMD EPYC).", "searches for saddles and their ends with a learned potential, and not DFT (115 atoms): 25 s on one shared H100.", "rev-vdW-DF2 force constants of an adsorbate by finite differences in our DFT code, 3 runs (115 atoms): 938 to 1,022 s each on 16 vCPUs (AMD EPYC)."]}